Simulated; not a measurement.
{"property": "adsorption energy", "adsorbate": "C6H6", "adsorbate_name": "benzene", "adsorbate_formula": "C6H6", "surface": "bare NiSi(010), in the setting Pnma, whose b is the shortest axis", "series": ["Adsorption of substituted benzenes on bare NiSi(010), in the setting Pnma, whose b is the shortest axis, changing the substituent", "Adsorption of aromatic rings on bare NiSi(010), in the setting Pnma, whose b is the shortest axis, changing the ring", "Adsorption of C6H6 on bare silicides and aluminides, changing the compound"], "definition": "The energy of the slab with one adsorbate, less those of the relaxed clean slab and the free adsorbate, so that a negative one means binding. It has no zero-point, thermal or spin–orbit term.", "method": "Plane-wave PAW DFT, with a dipole correction and Gaussian smearing of 0.2 eV, extrapolated to none. r²SCAN+rVV10 relaxed the slabs at a cutoff of 570 eV with a shifted 2×2 mesh, and their energies are single points with a shifted 3×3 mesh. rev-vdW-DF2 and vdW-DF2 each relaxed the lowest structure and its references again, with no search of its own (so a looser form may be lower in it) and with the slab scaled to its own lattice, at 510 eV (570 for vdW-DF2). The free adsorbate is in a box, at Γ with 0.01 eV of smearing, relaxed from a conformer that the learned potential OrbMol chose. The DFT code's cutoffs are the middle of a smooth edge, and its single points have its search for lower electronic states. The slab's runs have no spin.", "slab": "The slab was cut from the bulk crystal, with 5 atomic layers. The lowest 2 are held at the bulk's places. Its cell has 40 Ni and 40 Si, and one adsorbate on one side, which is 0.89 per nm².", "search": "The learned potential PET-MAD with D3 and another learned potential proposed poses from 240 starts and 64 further moves. DFT took a few steps in 10 trials, and went on to relax 4. The search was for the whole molecule, and didn't look for its reactions, whose products may lie much lower. Starts were put in contact, so a barrier may lie between the gas and a structure here.", "known_errors": "This sort of face wasn't checked against measurements. On others r²SCAN+rVV10 mostly bound small adsorbates too strongly, with mean errors of 23% for atoms, radicals and CO on bare metals, 31% for other molecules there and 41% on bare conducting compounds. Against the RPA on its own structures, on Cu, Ru, Mo and TiN, r²SCAN+rVV10 bound molecules more strongly by 0.42 eV on average (44%, in 38 cases), and atoms and radicals by 0.45 eV (12%, in 17). rev-vdW-DF2 did so by 21% and 13%. In 70 random cases, two searches that were at least as thorough as this one differed by over 0.05 eV in five (by up to 1.2 eV, or about 50%), and in a sixth only one of them found a minimum with the molecule whole. So a lower structure is missed in a few per cent or more. In 25 cases, 1.3 to 2 times the area moved the energy by 0.02 eV on average (1%), and 0.19 at most. On ten metallic faces two more held layers moved CO's and O's energies by 0.06 eV on average (2%), and by 0.13 at most.", "notes": ["This five-layer slab takes a (1×2) distortion of up to 0.5 Å, which is calculated and not a measured one, and an adsorbate can change it.", "The energies here count from a higher, metastable form."], "doubts": ["Some of these results are doubtful; see the notes after them."], "adsorption_energy_eV": {"r²SCAN+rVV10": -1.53, "rev-vdW-DF2": -1.19, "vdW-DF2": 0.1}, "agreement": "The functionals disagree on the sign, which is negative only in r²SCAN+rVV10 and rev-vdW-DF2. They span 1.63 eV, or 107% of r²SCAN+rVV10's value.", "in_r²SCAN+rVV10": {"geometry": {"about": "A bond here is a distance within 0.4 Å of the sum of two covalent radii, or 0.3 Å with H.", "binding": "2 of its C are each bonded to 1 Ni of the surface; 3 of its C are each bonded to 1 Si of the surface.", "bonds_to_the_surface": {"adsorbate C (which had bonds to 2 C and 1 H) to surface Ni": {"ang": [2.1, 2.21], "bond_index_ICOBI": [0.23, 0.23]}, "adsorbate C (which had bonds to 2 C and 1 H) to surface Si": {"ang": [2.03, 2.06, 2.12], "bond_index_ICOBI": [0.74, 0.57, 0.48]}}, "height_of_its_lowest_C_over_the_outermost_Ni_and_Si_ang": 1.8, "its_most_changed_bonds_free_and_adsorbed_ang": {"C–C": [[1.39, 1.517], [1.39, 1.502], [1.39, 1.496], [1.39, 1.424]], "C–H": [[1.083, 1.098], [1.083, 1.09], [1.083, 1.089], [1.083, 1.087]]}, "largest_move_in_the_slab_but_for_H_ang": {"Si": 0.29}, "shortest_distance_to_its_periodic_images_ang": 5.51}, "parts_of_the_energy_eV": {"straining_the_slab": 0.43, "straining_the_adsorbate": 2.54, "between_its_periodic_images_without_the_slab": 0.0, "joining_the_two_in_those_shapes": -4.5}, "rVV10's_term_within_the_whole_eV": -0.57, "bader_charges_e": {"net_on_the_adsorbate's_atoms": -1.3, "at_its_closest_bonds_before_and_after": {"surface Ni": [-0.53, -0.28], "adsorbate C (which had bonds to 2 C and 1 H)": [-0.01, -0.12], "surface Si": [0.27, 0.74]}}, "dipole_of_the_free_adsorbate_debye": 0.0, "work_function_clean_and_covered_eV": [4.81, 3.89], "d_band_centre_of_the_clean_site_from_the_fermi_level_eV": {"Ni": -1.97}, "other_relaxed_structures": [{"binding": "2 of its C are each bonded to 1 Si of the surface.", "closest_bonds": ["adsorbate C (which had bonds to 2 C and 1 H) to surface Si, 1.93 Å", "adsorbate C (which had bonds to 2 C and 1 H) to surface Si, 1.97 Å"], "energy_from_the_same_zero_eV": -1.34}, {"binding": "1 of its C is bonded to 1 Ni of the surface.", "closest_bonds": ["adsorbate C (which had bonds to 2 C and 1 H) to surface Ni, 2.37 Å"], "energy_from_the_same_zero_eV": -0.8}], "structure": {"about": "In Å, from the slab's nearest atom, with z along the outward normal.", "cell_ang": [[10.179, 0.0, 0.0], [0.0, 11.095, 0.0], [0.0, 0.0, 28.0]], "adsorbate": ["C 2.02 -1.63 1.68", "C 1.19 -0.37 1.61", "C 2.03 0.86 1.80", "C 3.41 0.85 1.95", "C 4.19 -0.42 1.84", "C 3.41 -1.60 1.93", "H 1.51 -2.49 2.12", "H 0.46 -0.40 2.43", "H 1.49 1.75 2.12", "H 3.91 1.71 2.37", "H 5.13 -0.45 2.40", "H 3.91 -2.54 2.13"], "nearest_atoms_of_the_slab": ["Si 0.00 0.00 0.00", "Si 4.74 -0.01 -0.10", "Ni 3.09 1.59 0.01", "Si 2.25 -2.58 -0.20", "Ni 0.64 2.32 -0.31", "Ni 0.60 -4.12 -0.22", "Ni 5.73 2.16 -0.32", "Ni 5.71 -4.03 -0.19", "Si 2.41 3.83 -0.25", "Ni 3.16 -4.80 -0.31", "Si 1.70 0.69 -1.63", "Ni 0.74 -1.57 -1.63", "Ni 3.27 -0.98 -1.62", "Si 4.19 -3.18 -1.60"]}}, "as_the_other_functionals_relaxed_it": {"rev-vdW-DF2": {"lattice_longer_by_percent": 0.9, "binding": "2 of its C are each bonded to 1 Ni of the surface; 3 of its C are each bonded to 1 Si of the surface. Within the slab 2 Ni–Si bonds formed.", "bond_from_its_C_to_Ni_ang": 2.11, "clean_slab's_largest_move_from_r²SCAN+rVV10's_scaled_one_ang": 0.5}, "vdW-DF2": {"lattice_longer_by_percent": 4.0, "binding": "2 of its C are each bonded to 1 Si of the surface.", "bond_from_its_C_to_Si_ang": 2.0, "clean_slab's_largest_move_from_r²SCAN+rVV10's_scaled_one_ang": 0.5}}, "orbital_levels_from_the_vacuum_eV": {"about": "An empty level within 1.2 eV of the vacuum is left out.", "r²SCAN+rVV10": {"free_adsorbate": {"highest_filled": -6.51}}}, "notes_on_the_results": {"doubts": ["In rev-vdW-DF2 an atom of the slab far from the adsorbate moved by 0.4 Å, so that value may depend on the size of the cell, and compare two forms of the slab."]}, "runs_below": "They are those on the slab with its adsorbate, and any that ran out of memory. The references' had like inputs, and are left out with their warnings. The first steps were stopped after six on purpose, which the DFT code can call a failure.", "run_times": ["relaxations with a learned potential, and not DFT (92 atoms): 31 s on one shared H100.", "search for poses with the learned potential PET-MAD-S 1.6.0 and D3 (92 atoms): 1,233 s on 16 vCPUs (AMD EPYC).", "r²SCAN+rVV10 first steps from several poses in the DFT code, 3 runs (92 atoms): 458 to 922 s each on 8 vCPUs (AMD EPYC).", "r²SCAN+rVV10 relaxation, 4 runs (92 atoms): 74 to 832 s each on 8 vCPUs (AMD EPYC).", "run in the DFT code that needed more memory: 675 s on 8 vCPUs (AMD EPYC).", "r²SCAN+rVV10 single point (92 atoms): 492 s on 16 vCPUs (AMD EPYC).", "r²SCAN+rVV10 single point, 2 runs (92 atoms): 464 to 635 s each on 8 vCPUs (AMD EPYC).", "rev-vdW-DF2 relaxation (92 atoms): 340 s on 8 vCPUs (AMD EPYC).", "rev-vdW-DF2 single point (92 atoms): 106 s on 8 vCPUs (AMD EPYC).", "vdW-DF2 relaxation (92 atoms): 1,201 s on 8 vCPUs (AMD EPYC).", "vdW-DF2 single point (92 atoms): 140 s on 8 vCPUs (AMD EPYC)."]}